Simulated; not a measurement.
{"formula": "SnSiTe3", "space_group": "C2/m", "property": "orbital make-up of the electronic states", "method": {"name": "r²SCAN+rVV10, with Löwdin's projections of the states", "program": "our DFT code", "known_error": "In our tests on 61 crystals, our DFT code and VASP agreed within 0.05 eV on a centre and 1 point on a share nine times in ten, but another choice of orbitals often changes a share by 10 to 60% of itself, and typically moves a centre by 0.1 eV, or by 0.3 for an early metal's d and 0.7 for a metal's p."}, "notes": ["Our DFT code projects the states on free atoms' orbitals, made orthogonal by Löwdin's method, and our own script averages over energy, so counts and shares are approximate.", "A shell's centre is the mean energy of the middle 80% of its filled states, over all its element's atoms, and its marks are the means around their 10% and 90% points. Its count includes its share of the bonds, so a formally empty shell has one too.", "Energies are from the valence-band top, and states are counted down to −17 eV. A shell may have gaps between its marks, so its centre is a mean and needn't be a level. Weight in a distant band can pull a mark far out, and the centre too.", "The shares of the highest filled and the lowest empty state are means over any states that are degenerate with them. Those within 0.3 eV can differ, since a flatter band nearby can outweigh that state.", "The rest of the states lies in shells that aren't named, such as most elements' outer s, or in no orbital, as between the atoms.", "These states are calculated without spin–orbit coupling, which would split Sn 5p and Te 5p."], "caution": "The crystal's structure or ground state is in some doubt; see the notes after the results.", "values": {"filled_shells": {"Sn 5s": {"electrons_per_atom": 1.8, "centre_eV": -6.22, "lower_mark_eV": -9.9, "upper_mark_eV": -1.0}, "Sn 5p": {"electrons_per_atom": 2.1, "centre_eV": null, "lower_mark_eV": null, "upper_mark_eV": -1.2}, "Si 3p": {"electrons_per_atom": 2.5, "centre_eV": null, "lower_mark_eV": null, "upper_mark_eV": -2.1}, "Te 5s": {"electrons_per_atom": 1.8, "centre_eV": -11.26, "lower_mark_eV": -13.0, "upper_mark_eV": -6.0}, "Te 5p": {"electrons_per_atom": 4.2, "centre_eV": -2.88, "lower_mark_eV": -6.3, "upper_mark_eV": -1.0}}, "shares_within_0.3_eV_of_the_valence_band_top_percent": {"Te 5p": 65, "Sn 5s": 14, "Sn 5p": 9, "Si 3p": 5, "Te 5s": 3, "the rest": 5}, "shares_within_0.3_eV_of_the_conduction_band_bottom_percent": {"Te 5p": 46, "Si 3p": 14, "Sn 5s": 13, "Te 5s": 5, "Sn 5p": 4, "the rest": 17}, "shares_of_the_highest_filled_state_percent": {"Te 5p": 67, "Sn 5s": 17, "Sn 5p": 6, "Si 3p": 3, "Te 5s": 3, "the rest": 4}, "shares_of_the_lowest_empty_state_percent": {"Te 5p": 52, "Sn 5s": 21, "Si 3p": 7, "Sn 5p": 4, "Te 5s": 4, "the rest": 12}}, "structure": {"cell": {"a": 21.13, "b": 4.124, "c": 7.802, "beta": 96.01}, "sites": [["Sn", "4i", 0.2427, 0, 0.2176], ["Si", "4i", 0.4249, 0, 0.4742], ["Te", "4i", 0.1515, 0, 0.5551], ["Te", "4i", 0.3381, 0, 0.9496], ["Te", "4i", 0.4977, 0, 0.7503]], "relaxed_in": "r²SCAN+rVV10", "starting_structure": "a calculated one from the Alexandria database"}, "ground_state": {"method": "r²SCAN+rVV10", "program": "our DFT code", "energy_above_hull_meV_per_atom": 92, "magnetic_order": "none"}, "notes_on_the_results": {"notes": ["Part of Sn 5p lies far down, among the s bands, which pull its lower mark down to −10.8 eV, and can pull its centre too, which comes out at −3.68 eV, so neither is given as a value.", "Part of Si 3p lies far down, among the s bands, which pull its lower mark down to −12.0 eV, and can pull its centre too, which comes out at −5.25 eV, so neither is given as a value.", "The remaining notes are on the crystal's structure and ground state.", "The crystal lies 92 meV per atom above another structure of this formula, one from OQMD in space group P-31m.", "In r²SCAN+rVV10, a gap as narrow as this crystal's is often half the real one, or less."]}, "run_times": {"this_property": ["Our DFT code, r²SCAN+rVV10 single point with density of states (10 atoms, 196 k-points, 1,372-point k-mesh for the density of states): 58 s on 16 vCPUs (AMD EPYC)."]}}